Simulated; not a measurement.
{"formula": "NbSeSCl2", "space_group": "P-1", "property": "relaxed structure and formation energy", "method": {"name": "r²SCAN+rVV10", "program": "dft", "known_error": "On layered crystals in our tests, it missed measured formation enthalpies by 0.08 eV per atom and volumes by 1.9% on average. Its competing phases and elements may have used any of our builds. Put on one zero, their energies agreed within 0.13 meV per atom in nine of ten, but about one magnetic run in fifty ended in another state."}, "notes": ["A learned potential took the relaxation's first steps, and DFT finished it. No distortion of lower symmetry was looked for, except any that an order of spins or orbitals brings, so the crystal may be unstable against one.", "The hull is built from a list of measured and predicted phases of these elements, in the same method. Most of those were relaxed by a learned potential and then loosely by DFT, which in a few left the potential's cell as it was.", "In our tests the cohesive energies of 22 transition metals missed by 0.4 eV per atom on average, and a compound carries its elements' errors in proportion.", "A label such as Cl1 counts that element's sites, in the structure's order.", "Our list of phases has no other structure of this formula, so none was compared.", "The gap in r²SCAN+rVV10 is typically 20 to 30% too narrow, by our tests."], "structure": {"cell": {"a": 6.29, "b": 6.442, "c": 7.3, "alpha": 67.18, "beta": 67.19, "gamma": 60.82}, "sites": [["Nb", "2i", 0.1275, 0.2433, -0.0001], ["Se", "2i", 0.0754, 0.6003, 0.6644], ["S", "2i", 0.2535, 0.4619, 0.1281], ["Cl", "2i", 0.1707, 0.9802, 0.7809], ["Cl", "2i", 0.4155, 0.8526, 0.2197]], "relaxed_in": "r²SCAN+rVV10", "before_relaxation": {"source": "a calculated one, made by putting other elements into a structure from the Materials Project or the Crystallography Open Database and relaxing it with the learned potential PET-OMat", "space_group": "P-1", "cell": {"a": 6.422, "b": 6.487, "c": 7.918, "alpha": 67.39, "beta": 68.43, "gamma": 60.42}, "sites": [["Nb", "2i", 0.1298, 0.2399, 0.0001], ["Se", "2i", 0.0621, 0.6009, 0.691], ["S", "2i", 0.2546, 0.4629, 0.1147], ["Cl", "2i", 0.1591, 0.9828, 0.7976], ["Cl", "2i", 0.4244, 0.8509, 0.2029]]}}, "values": {"formation_energy_eV_per_atom": -1.224, "energy_above_hull_meV_per_atom": 1, "cohesive_energy_eV_per_atom": 4.26, "band_gap_eV": 1.53, "gap_is_direct": false, "least_direct_gap_eV": 1.68, "density_g_per_cm3": 3.96, "volume_Å3_per_atom": 23.07, "magnetic_order": "none", "dimensions_of_bonding": 2, "is_polar": false, "nearest_neighbours_Å": {"Se–S": 2.15, "Nb–S": 2.48, "Nb–Cl": 2.58}, "neighbours": {"Nb": "2 S at 2.48 Å, 4 Cl (2 at 2.58, 1 at 2.61 and 1 at 2.62 Å), 2 Se at 2.62 and 2.63 Å and 1 Nb at 2.89 Å", "Se": "1 S at 2.15 Å and 2 Nb at 2.62 and 2.63 Å", "S": "1 Se at 2.15 Å and 2 Nb at 2.48 Å", "Cl1": "2 Nb at 2.58 and 2.61 Å (106° apart)", "Cl2": "2 Nb at 2.58 and 2.62 Å (107° apart)"}, "lowest_mixture_of_other_formulas": [{"formula": "NbS2Cl2", "space_group": "C2/m", "share_of_atoms": 0.5, "formation_energy_eV_per_atom": -1.283, "structure_is_from": "the Materials Project"}, {"formula": "NbSe2Cl2", "space_group": "P-1", "share_of_atoms": 0.5, "formation_energy_eV_per_atom": -1.166, "structure_is_from": "the Materials Project"}], "energy_above_that_mixture_meV_per_atom": 1}, "notes_on_the_results": {"notes": ["Through its 2 S and 4 Cl, Nb shares edges with 3 Nb. That count leaves out Se.", "The strongest bonds, judged by their lengths, form layers, and the shortest contact between those is Se–Cl at 3.42 Å.", "The formation energy is relative to bcc Nb, trigonal Se, orthorhombic S₈ and Cl₂ molecules.", "No moments survive from a start with parallel spins.", "The band gap is indirect, from the zone-boundary point k = (0, 0.5, 0.5) to Γ. The least direct gap lies at a point near k = (0.1, 0.57, 0.44). Here k is in the reciprocal axes of the conventional cell."]}, "run_times": {"relaxation_and_ground_state": ["r²SCAN+rVV10 single point (10 atoms, 48 k-points, spin-polarised): 25 s on 4 vCPUs (Intel Xeon Platinum 8375C).", "r²SCAN+rVV10 relaxation, 2 runs (10 atoms): 25 s (180 k-points, 2 steps) and 27 s (48 k-points, 9 steps) on 4 vCPUs.", "r²SCAN+rVV10 single point with band energies, 3 runs (10 atoms, 48 k-points): from 14 s (bands at 45 k-points) to 24 s (bands at 197 k-points) on 4 vCPUs (Intel Xeon), summing to 53 s.", "Together these used 8.7 vCPU-minutes."]}}